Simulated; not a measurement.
{"formula": "Cd4ZnO5", "space_group": "R3m", "property": "Seebeck coefficient against doping and temperature", "of": {"carriers": "holes"}, "method": {"name": "Boltzmann equation at a constant relaxation time, on HSE06's bands with spin–orbit coupling", "program": "The DFT code and BoltzTraP2 26.3.1", "known_error": "In our tests on five undoped semimetals at 300 K, it had the wrong sign in two, and missed the measured coefficients by 8 to 79 μV/K, while it gave another, Fe₂VAl, a false gap of about 1 eV. In later tests with the DFT code on ScAs and WSi₂, whose bands overlap by over 1 eV, it had the right signs, and missed their small coefficients by up to 7 μV/K. In our tests on 16 doped crystals with gaps under 1 eV in r²SCAN, it missed 66 measured coefficients by 20 μV/K in the median, and nine in ten by under 70. Our tests had bands that were fitted to HSE06's levels at fewer k-points. Our checks add no k-points between the lines that a note describes, so a value can occasionally be off by several times what they show, above all where many bands cross near an edge, as in a supercell."}, "notes": ["Each mass is that of one parabolic band with as many holes and the same conductivity or Seebeck coefficient.", "The values without an axis are for grains of all orientations side by side.", "While one sign of carrier conducts, the coefficient depends on how the relaxation time changes with energy, and not on its length. The second set of values has scattering in proportion to the density of states, which in doped crystals missed measurements by more, nearly always falling short, and sometimes had the wrong sign.", "Doping only moves the Fermi level in the static crystal's bands, which is crude at 10²¹ per cm³. Phonon drag and polarons are left out, and whether the crystal can be so doped or so heated isn't calculated.", "The remaining notes are on the crystal's structure and ground state.", "The gap of an oxide of Zn, Cd, In or tetravalent Sn in r²SCAN is often half the real one."], "caution": "Some of these results are doubtful; see the notes after them.", "values": {"net_doping_per_cm3": [1e+18, 1e+19, 1e+20, 1e+21], "seebeck_coefficient_microvolt_per_K": {"300 K": [634, 436, 240, 85], "600 K": [726, 528, 332, 158], "900 K": [646, 590, 395, 211]}, "seebeck_coefficient_with_scattering_by_density_of_states_microvolt_per_K": {"300 K": [601, 403, 211, 49], "600 K": [674, 479, 283, 104], "900 K": [-577, 437, 333, 150]}, "seebeck_coefficient_by_axis_microvolt_per_K": {"a": {"300 K": [632, 434, 237, 75], "600 K": [717, 518, 322, 148], "900 K": [670, 582, 386, 204]}, "c": {"300 K": [671, 474, 298, 162], "600 K": [814, 616, 418, 212], "900 K": [512, 643, 448, null]}}, "conductivity_over_relaxation_time_1e18_per_ohm_m_s": {"300 K": [0.012, 0.12, 1.2, 10], "600 K": [0.011, 0.11, 1.1, 10], "900 K": [0.011, 0.1, 1.0, 10]}, "conductivity_over_relaxation_time_by_axis_1e18_per_ohm_m_s": {"a": {"300 K": [0.017, 0.17, 1.6, 14], "600 K": [0.015, 0.15, 1.4, 13], "900 K": [0.015, 0.13, 1.3, 13]}, "c": {"300 K": [0.0018, 0.018, 0.17, 3.5], "600 K": [0.0031, 0.031, 0.32, 4.5], "900 K": [0.0053, 0.042, 0.43, null]}}, "undoped_seebeck_coefficient_microvolt_per_K": {"600 K": -768, "900 K": -508}, "undoped_seebeck_coefficient_with_scattering_by_density_of_states_microvolt_per_K": {"600 K": -867, "900 K": -565}, "undoped_seebeck_coefficient_by_axis_microvolt_per_K": {"a": {"600 K": -714, "900 K": -474}, "c": {"600 K": -878, "900 K": -576}}, "undoped_conductivity_over_relaxation_time_1e18_per_ohm_m_s": {"600 K": 0.00022, "900 K": 0.012}, "undoped_conductivity_over_relaxation_time_by_axis_1e18_per_ohm_m_s": {"a": {"600 K": 0.00022, "900 K": 0.012}, "c": {"600 K": 0.00021, "900 K": 0.012}}, "undoped_carriers_of_each_sign_per_cm3": {"600 K": 1400000000000000.0, "900 K": 8.8e+16}, "fermi_level_below_the_valence_band_top_eV": {"300 K": [-0.13, -0.07, 0.0, 0.11], "600 K": [-0.31, -0.19, -0.07, 0.09], "900 K": [-0.51, -0.34, -0.15, 0.05]}, "conductivity_mass_in_electron_masses": {"300 K": [2.4, 2.4, 2.4, 2.8], "600 K": [2.6, 2.6, 2.6, 2.8], "900 K": [2.7, 2.7, 2.7, 2.8]}, "seebeck_mass_in_electron_masses": {"300 K": [3.0, 3.0, 2.9, 3.0], "600 K": [3.0, 3.0, 3.0, 3.3], "900 K": [3.3, 3.3, 3.3, 3.5]}, "highest_power_factor_over_relaxation_time_1e10_W_per_m_K2_s": {"300 K": 7.8, "600 K": 25, "900 K": 45}, "doping_at_that_power_factor_per_cm3": {"300 K": 3e+20, "600 K": 1e+21, "900 K": 1e+21}, "seebeck_coefficient_at_that_power_factor_microvolt_per_K": {"300 K": 160, "600 K": 158, "900 K": 211}, "gap_of_these_bands_eV": 1.08}, "structure": {"cell": {"a": 3.489, "c": 43.648}, "sites": [["Cd", "3a", 0, 0, 0], ["Cd", "3a", 0, 0, 0.1951], ["Cd", "3a", 0, 0, 0.4025], ["Cd", "3a", 0, 0, 0.5975], ["Zn", "3a", 0, 0, 0.7985], ["O", "3a", 0, 0, 0.0499], ["O", "3a", 0, 0, 0.245], ["O", "3a", 0, 0, 0.4529], ["O", "3a", 0, 0, 0.6475], ["O", "3a", 0, 0, 0.8428]], "relaxed_in": "r²SCAN", "starting_structure": "a calculated one from the Alexandria database"}, "ground_state": {"method": "r²SCAN", "program": "dft", "energy_above_hull_meV_per_atom": 110, "magnetic_order": "none"}, "notes_on_the_results": {"notes": ["HSE06's levels were calculated at every k-point. A rough fit to them, from r²SCAN's bands, served only to choose the first of those k-points.", "The bands have a gap of 1.08 eV, against a gap of 0.12 eV in r²SCAN with spin–orbit coupling.", "The sums count the calculated bands' states within 1.2 eV of the band edges, with BoltzTraP2's limit on the Fermi function's argument (fd._FD_XMAX) set to 60. For the second set, our script finds the mean squared velocity at each energy in bins of 0.005 meV, on up to eight randomly shifted k-meshes.", "BoltzTraP2 interpolated the bands from 364 k-points that symmetry leaves distinct, and misses further points near the edges by about 1 meV. The crystal's lattice planes lie up to 14.5 Å apart, so each k-point near a band edge was put on a line of 16 across the zone, at right angles to those planes. As a check, the sums were repeated with lines of half as many, and with a Fourier series that is smoother from one line to the next, each time with other random shifts. That changes the given tables of Seebeck coefficients and conductivities by 5% or less, with a coefficient's size taken as at least 86 μV/K and at most 500. Any that it changes by over 5%, or doesn't give, is null, as is an axis's coefficient wherever its conductivity is. So is any mass or power factor that rests on one, or itself changes by over 10%, or whose best doping isn't settled.", "The undoped crystal's own electrons and holes change the coefficient by 10 μV/K or more up to 10¹⁸ per cm³ at 900 K, and the second set's often at heavier doping and lower temperature too. Those values hang on the gap, and on giving electrons and holes the same relaxation time.", "The undoped values hang on the gap, and the coefficient above all on the assumption that electrons and holes have the same relaxation time. At 600 and 900 K they hold only for a perfect crystal, since a real one's defects can outnumber so few carriers. At 300 K so few carriers cross the gap that they aren't given.", "The highest power factor is sought among the dopings of 10¹⁷ to 10²¹ per cm³ that give the coefficient the carriers' own sign, and leave the Fermi level within 0.5 eV of the gap. At 600 and 900 K it is still rising at one of those limits."]}, "run_times": {"this_property": ["r²SCAN+SOC single point with band energies, 5 runs (10 atoms, 169 k-points): from 7 s (bands at 3 k-points) to 14 s (bands at 18 k-points) on 16 vCPUs, summing to 56 s.", "Gaussian-process model of a hybrid's correction to the bands, 4 runs: 1 to 2 s each on 4 vCPUs (AMD EPYC), summing to 6 s.", "HSE06+SOC single point with band energies, 6 runs (10 atoms, 25 k-points, light settings): from 65 s (bands at 12 k-points) to 15 min (bands at 144 k-points) on 16 vCPUs, summing to 40 min.", "BoltzTraP2, band interpolation and Boltzmann transport, 3 runs (10 atoms, 28 bands): from 31 s to 44 s (both of those: 364 irreducible k-points) on 4 vCPUs (AMD EPYC), summing to 1.8 min.", "Together these used 11 vCPU-hours."]}}